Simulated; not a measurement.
{"formula": "MgNi6Si6", "space_group": "P6/mmm", "property": "surface energy and work function", "of": {"face": "(1 0 -1 1)", "termination": "half a plane of Mg, with Si at 0.61 Å beneath it as cut"}, "method": {"name": "r²SCAN on a slab", "program": "dft", "known_error": "In our r²SCAN tests, work functions were 0.2 eV too low on average and up to 0.7 (37 faces of 16 crystals), and five elements' mean surface energies within 21% of measurement; compounds' are untested."}, "notes": ["The slab has no spin, so any moment that Ni would take up at the face is left out.", "The surface stress is rough: in our test on one face of a metal, it went from 0.8 to 1.9 N/m with the mesh and the thickness.", "The cut leaves half of one plane on each side, and a face that ends in a whole plane can have very different values.", "The cut breaks 23.7 Ni–Si (2.36 to 2.53 Å), 14.2 Mg–Ni (3.08 Å), 9.5 Mg–Si (2.63 to 2.80 Å) and 9.5 Ni–Ni (2.43 Å) bonds per nm², for the two new faces together.", "The slab is bare and stoichiometric. A learned potential (PET-OMat) chose its cut and starting positions, from which r²SCAN relaxed it, with its middle held. A reconstruction may have been missed, and no other thickness was tried."], "values": {"surface_energy_J_per_m2": 1.42, "work_function_eV": 4.5, "tensile_surface_stress_averaged_over_directions_N_per_m": 2.7, "outer_atoms_move_out_from_slab_middle_A": {"Mg": -0.01}}, "structure": {"cell": {"a": 4.856, "c": 7.593}, "sites": [["Mg", "1a", 0, 0, 0], ["Ni", "6i", 0.5, 0, 0.2505], ["Si", "2c", "1/3", "2/3", 0], ["Si", "2d", "1/3", "2/3", 0.5], ["Si", "2e", 0, 0, 0.3462]], "relaxed_in": "r²SCAN", "starting_structure": "a calculated one from the Materials Project", "slab": {"atoms": 78, "thickness_A": 11.0, "surface_cell": {"a": 9.01, "b": 9.71, "gamma": 105.6}}}, "ground_state": {"method": "r²SCAN", "program": "dft", "energy_above_hull_meV_per_atom": 65, "magnetic_order": "none"}, "notes_on_the_results": {"notes": ["Another cut of this face gives 1.44 J/m², as the mean of its two sides."]}, "run_times": {"this_property": ["The learned potential PET-OMat, first guess at the structure, which DFT may not use (13 atoms): 7 s on 4 vCPUs (AMD EPYC).", "The learned potential PET-OMat, screening and relaxations of candidate slabs, 4 runs (at most 112 atoms): from 76 s (1 face) to 5.3 min (12 faces) on 16 vCPUs (AMD EPYC), summing to 11 min.", "r²SCAN relaxation in a fixed cell, 4 runs (cell with vacuum): from 19 s (26 atoms, 64 k-points, 5 steps) to 2.1 min (78 atoms, 16 k-points, 5 steps) on 16 vCPUs (AMD EPYC), summing to 4.3 min.", "r²SCAN single point, 8 runs: from 8 s (13 atoms, 1,296 k-points) to 2.0 min (78 atoms, 36 k-points, cell with vacuum) on 16 vCPUs (AMD EPYC), summing to 6.3 min.", "Together these used 5.9 vCPU-hours.", "These runs were for 4 cuts of its faces together."]}}